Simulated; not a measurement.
{"formula": "Cs2PaI8", "space_group": "C2/m", "property": "plasma frequency and Fermi velocity", "method": {"name": "r²SCAN+rVV10", "program": "The DFT code and BoltzTraP2 26.3.1", "known_error": "In our tests on 28 metals, its plasma frequencies missed the measured ones by 13% in the median and were mostly too high, most of all in the magnets Fe and FeSn, at 1.7 and 2.6 times the measured."}, "notes": ["BoltzTraP2 interpolated the bands from 16372 irreducible k-points. The sums over the Fermi surface are at 300 K, without spin–orbit coupling. The plasma frequency is Drude's, unscreened. All electrons are taken to have one mean free path λ, which isn't calculated. Correlations that make electrons heavier are left out.", "In reality an actinide's 5f bands are much changed by spin–orbit coupling and by correlation, which are left out, so these figures are only a rough guide wherever those bands reach the Fermi level.", "These are the figures of the magnetic order that is given, and can change much with that order.", "The remaining notes are on the crystal's structure and ground state.", "Few compounds of Pa have been made, so a missing competing phase is likelier than usual.", "Without a U, r²SCAN+rVV10 can turn an insulating oxide or halide with moments into a metal.", "r²SCAN+rVV10 can give a metal moments that are too large, or that the real one lacks, and can choose the wrong order."], "caution": "Some of these results are doubtful; see the notes after them.", "values": {"plasma_frequency_eV": 1.75, "rms_fermi_velocity_1e5_m_per_s": 4.84, "resistivity_times_mean_free_path_1e-16_ohm_m2": 166, "lowest_plasma_frequency_eV": 0.01, "highest_plasma_frequency_eV": 3.03, "resistivity_times_mean_free_path_along_best_axis_1e-16_ohm_m2": 55.5, "resistivity_times_mean_free_path_along_worst_axis_1e-16_ohm_m2": null, "spin_polarisation_of_current_percent": -3}, "structure": {"cell": {"a": 16.093, "b": 11.704, "c": 6.638, "beta": 105.71}, "sites": [["Cs", "4i", 0.2904, 0, 0.9353], ["Pa", "2a", 0, 0, 0], ["I", "4i", 0.1597, 0, 0.3523], ["I", "4i", 0.4877, 0, 0.7361], ["I", "8j", 0.0798, 0.1793, 0.8045]], "relaxed_in": "r²SCAN+rVV10", "starting_structure": "a calculated one from the Alexandria database"}, "ground_state": {"method": "r²SCAN+rVV10", "program": "dft", "energy_above_hull_meV_per_atom": 103, "magnetic_order": "ferromagnetic", "kind_of_order_is_decided_in_this_method": false}, "notes_on_the_results": {"notes": ["The plasma frequency is 3.03 eV along c, 0.01 normal to the bc plane and 0.01 along b, with a root mean square of 1.75.", "The resistivity times λ is 55.5 × 10⁻¹⁶ Ω m² along c, over 100000 along b and over 100000 normal to the bc plane, with a harmonic mean of 166. A product of over 999 isn't given as a value, since it is only rough, and the k-mesh's noise can make it far too low.", "The mean plasma frequency is 1.22 eV for the majority spin and 1.26 eV for the minority spin, which add in squares. In these sums the two spins have 0.25 and 0.03 states per eV and atom, with root-mean-square velocities of 3.54 and 11.3 × 10⁵ m/s. With one relaxation time, the current's spin polarisation is 3%, in favour of the minority spin.", "A plasma frequency under 0.2 eV may be mostly the k-mesh's noise.", "Its free electrons move almost only along one direction. Such a metal often opens a gap by a Peierls distortion, which needs a larger cell or less symmetry than the relaxation allows.", "The remaining notes are on the crystal's structure and ground state.", "The crystal's strongest bonds, judged by their lengths, formed layers before its relaxation, and now form a three-dimensional network.", "The magnetic order is undecided, since no order with opposed spins was tried."]}, "run_times": {"this_property": ["r²SCAN+rVV10 single point with band energies, 47 runs (11 atoms, 144 k-points, spin-polarised): from 24 s (bands at 42 k-points) to 5.5 min (bands at 682 k-points) on 16 vCPUs, summing to 2.2 h.", "BoltzTraP2, band interpolation and Boltzmann transport, 5 runs (11 atoms): from 3 s (9 bands, 110 irreducible k-points) to 21 s (9 bands, 2,028 irreducible k-points) on 4 vCPUs (AMD EPYC), summing to 37 s.", "BoltzTraP2, band interpolation and Boltzmann transport, 2 runs (11 atoms, 9 bands): 2.0 min (5,857 irreducible k-points) and 18 min (16,372 irreducible k-points) on 32 vCPUs.", "Together these used 46 vCPU-hours."]}}